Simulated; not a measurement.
{"formula": "Ni3Mn3S8", "space_group": "R-3m", "property": "magnetocrystalline anisotropy and orbital moments", "method": {"name": "r²SCAN with spin–orbit coupling, in the projected form, by second variation, summed by tetrahedra, without the spins' canting", "program": "dft", "known_error": "On 20 ferromagnetic metals in our tests, given their measured structures and orders, it had the measured easy direction for 16 and the anisotropy constant within a factor of two for 10, but another order can reverse its sign. r²SCAN has no unique form for spins that can tilt. On 60 random magnets with small cells, in the DFT code but with smearing, older PAW data and coarser k-meshes, the spin–orbit part in its multicollinear form, which we trust less, differed from the projected form's by a median of 21%, and had the other sign for 6."}, "notes": ["The anisotropy field is 2K/M, the magnetic hardness is √(K/μ₀M²), and the bound on the energy product is for a coercivity as large as that field.", "The anisotropy is for 0 K, and includes the dipolar energy. We haven't tested the orbital moments against measurements.", "The remaining notes are on the crystal's structure and ground state.", "Without a U, r²SCAN can turn an insulating sulfide or selenide with moments into a metal, as r²SCAN did GaV₄S₈ in our tests, though most such metals had no gap in HSE06 either.", "r²SCAN can give a metal moments that are too large, or that the real one lacks, and can choose the wrong order."], "structure": {"cell": {"a": 6.821, "c": 16.761}, "sites": [["Ni", "3a", 0, 0, 0], ["Ni", "6c", 0, 0, 0.3759], ["Mn", "9d", 0.5, 0, 0.5], ["S", "6c", 0, 0, 0.2458], ["S", "18h", 0.1582, 0.8418, 0.084]], "relaxed_in": "r²SCAN", "starting_structure": "a calculated one from the Alexandria database"}, "values": {"anisotropy_constant_MJ_per_m3": 0.079, "anisotropy_energy_meV_per_magnetic_atom": 0.018, "easy_axis": "c", "direction_is_clear_of_the_k_point_error": true, "anisotropy_field_T": 0.54, "magnetic_hardness_parameter": 0.86, "bound_on_the_energy_product_kJ_per_m3": 27, "spin_magnetisation_T": 0.37, "orbital_moments_μB": {"spins along c": {"Ni1": 0.044, "Ni2": 0.064, "Mn": 0.005}, "spins along a": {"Ni1": 0.037, "Ni2": 0.057, "Mn": 0.004}}}, "ground_state": {"method": "r²SCAN", "program": "dft", "energy_above_hull_meV_per_atom": 20, "magnetic_order": "ferrimagnetic"}, "notes_on_the_results": {"notes": ["In the calculated order, spins are opposed in all of the Mn–Ni1 pairs at 3.42 Å and in all of the Mn–Ni2 pairs at 3.99 Å. An element's sites are numbered as they come in the structure. The real crystal's pattern can be another.", "Spin–orbit coupling is added to the collinear state by second variation. In r²SCAN the spin moments within atomic spheres are Ni1 −0.78, Ni2 −0.77, Mn 3.27, S1 −0.10, S2 −0.10 μB. The magnetic atoms are taken to be those of Ni1, Ni2 and Mn.", "The easy axis is c. Spins at right angles to it, along a, cost 0.0184 meV per magnetic atom more, so K = 0.079 MJ/m³, to within about 0.012 from the k-points and how they are summed.", "In meV per magnetic atom, the energy along a less that along c is made of +0.0389 from spin–orbit coupling in second variation with smearing, +0.0054 from removing the smearing and −0.0259 from the dipolar fields between the atoms (without a sample's shape). Half the change in each element's spin–orbit energy is Ni +0.0481, Mn −0.0146, S +0.0056. That splits what two elements cause together equally between them, and would add up to the first part if second order were exact.", "Orbital moments are means over a site's atoms, projected on orthogonalised (Löwdin) atomic orbitals, in second variation, and positive where parallel to the atom's spin.", "The dipolar part is summed over the spin density of the run without spin–orbit coupling. It leaves out each atom's field on itself, taking an atom to be all the points that lie nearest to it.", "In its projected form, r²SCAN sees the spin density only along the direction that is being tested, so a tilt of the spins away from that direction has no exchange field. Symmetry lets the spins cant when they lie along some of these directions. The projected form leaves out the energy of that canting, which can exceed the whole anisotropy, and reverse its sign.", "The finest k-mesh has 1,728 points. The directions' energies are summed on it by tetrahedra, which have no smearing but converge more slowly with the k-mesh. The density, the spin and orbital moments and the elements' shares have a Gaussian smearing of 0.1 eV. The PAW data and the cutoff, of 528 eV, are the defaults of the DFT code."]}, "run_times": {"this_property": ["r²SCAN single point (14 atoms, 6×6×6 k-mesh, spin-polarised): 55 s on 4 vCPUs (Intel Xeon).", "NumPy and SciPy, dipolar sum over the spin density: 19 s on 4 vCPUs (Intel Xeon).", "r²SCAN single point with force-theorem magnetic anisotropy, continued from the converged state (14 atoms, 6×6×6 k-mesh, 12×12×12 k-mesh for the non-self-consistent bands, spin-polarised): 8.3 min on 4 vCPUs (Intel Xeon).", "Together these used 38 vCPU-minutes."]}}